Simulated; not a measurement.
{"formula": "Sr2RhTaO6", "space_group": "I4/m", "property": "point defect", "of": {"defect": "La on Sr's site"}, "method": {"name": "HSE06 supercell at one k-point, with the atoms held where r²SCAN left them after a search in PBEsol, and corrected for its size", "program": "VASP 6.6.1, with our DFT code for the band gap and the permittivities, and pydefect 0.10.1 for the correction"}, "notes": ["Charges from +1 to −1 were calculated, in a supercell of 60 atoms whose images lie 9.7 Å apart. There, at one mean-value k-point, away from Γ, VASP relaxed ten defect structures with PBEsol, and then, with r²SCAN, the best at each charge that the defect held. A relaxation stops, often at its first step in the second functional, once it is predicted to gain under 4 meV more in the first or 8 meV in the second, and that gain is counted. One that runs out of steps may have up to 50 meV left. The size correction (after Kumagai and Oba) uses a static permittivity of 18 to 21 by axis.", "Only the nearest neighbours are listed, so longer bonds may be left out.", "In such a compound of Rh and Ta, HSE06's gap may be too wide as well as too narrow, and the levels' depths err with it.", "The remaining notes are on the crystal's structure and ground state.", "In our tests on compounds of Rh, Ir, Pd, Pt or Au with oxygen or a halogen, the gap in r²SCAN was typically 30 to 50% narrower than HSE06's, which may itself be too wide."], "caution": "Some of these results are doubtful; see the notes after them.", "values": {"host_band_gap_eV": 3.02, "stable_charges": null, "transition_levels": [{"charges": "+1/0", "above_valence_band_eV": null, "below_conduction_band_eV": null}]}, "structure": {"cell": {"a": 5.593, "c": 8.001}, "sites": [["Sr", "4d", 0, 0.5, 0.25], ["Rh", "2a", 0, 0, 0], ["Ta", "2b", 0, 0, 0.5], ["O", "4e", 0, 0, 0.2534], ["O", "8h", 0.2157, 0.2913, 0]], "relaxed_in": "r²SCAN", "starting_structure": "a calculated one, made by putting other elements into a structure from the Materials Project or the Crystallography Open Database and relaxing it with the learned potential PET-OMat"}, "ground_state": {"method": "r²SCAN", "program": "our DFT code", "energy_above_hull_meV_per_atom": 0, "magnetic_order": "none"}, "notes_on_the_results": {"notes": ["VASP then ran HSE06 on two of the defect's structures and on the perfect cell, with the atoms held. Those are the states that were stable in r²SCAN or might become so, with any other spin that lay lowest in PBEsol but that neither of the two could hold, and the hybrid hasn't tested any other charge. The valence-band top is the perfect cell's highest level, moved by r²SCAN's step from its k-point to the true top, and the gap of 3.0 eV is HSE06's by our DFT code. These values leave out spin–orbit coupling, which narrows the ground state's gap by 0.04 eV.", "The study in r²SCAN has these doubts. An electron traps itself beside it by 0.29 eV, and in the perfect crystal by 0.18 eV, so the defect hardly binds it, and the energy and levels at a charge of 0 aren't counted. The hybrid ran only on its structures, so a level beside a charge of 0 isn't settled here either.", "As the Fermi level rises through the gap, the defect's charge seems to go from +1 to 0. (+1/0) isn't settled, and came out 2.67 eV above the valence-band top and 0.35 eV below the conduction-band bottom. No negative state was found to be stable in the gap (but no starting structure put a second electron into the first one's distortion).", "Counting from the valence-band top, the study from r²SCAN's energies, in the same gap, has (+1/0) at 2.73 eV. That study's energy at a charge of 0 isn't plain r²SCAN's, whose self-interaction tends to spread a carrier. The trapped electron's energy is taken from its orbital, as calculated in the same structure without that carrier. Not all of that study's levels are settled.", "At a charge of +1, it has 12 O at 2.52 to 3.02 Å, where Sr had 12 O at 2.61 to 3.03 Å. At a charge of 0, with one unpaired electron and 77% of the atoms' spin on one Rh, it has 12 O at 2.42 to 3.18 Å, where Sr had 12 O at 2.61 to 3.03 Å.", "Where La has a partly filled d or f shell, its levels are less sure, since its structures and spins come from semilocal functionals, and a hybrid too can misplace such a shell. At a charge of −1 the extra electrons spread widely from each of the search's usual starting structures that settled in PBEsol, whose conduction band lies too low. So four distorted starting structures were relaxed again at a k-point where that band lies 0.31 eV higher. None gave a settled structure with those electrons localised in the gap. A DX centre isn't ruled out.", "Another form of this crystal is 1 meV per atom lower, so this one may be unstable to a distortion that this supercell can't hold."], "on_the_method": {"known_error": "Twenty donors' levels were 0.13 eV from measured ones on average, but the eight deeper than 0.1 eV were 0.3 off and the worst 1.2."}}, "run_times": {"this_property": ["Our DFT code, HSE06 single point with band energies (10 atoms, 4×4×4 k-mesh, bands at 3 k-points): 24 s on 16 vCPUs (AMD EPYC).", "Our DFT code, r²SCAN single point with band energies (10 atoms, 6×6×6 k-mesh, bands at 4 k-points): 12 s on 4 vCPUs (AMD EPYC).", "Our DFT code, r²SCAN DFPT Γ-point phonons, permittivity and Born charges with their ground state (10 atoms, 5×5×5 k-mesh, further k-points of its own for the field's response): 26 s on 16 vCPUs (AMD EPYC).", "pydefect, finite-size charge corrections, 19 runs: 2 to 3 s each on 4 vCPUs (AMD EPYC), summing to 43 s.", "Its runs, timed or not, include those on the perfect crystal, and the semilocal search for the defect's structures."]}}